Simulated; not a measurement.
{"formula": "Rb3SbS3", "space_group": "P2_13", "property": "infrared spectrum", "method": {"name": "r²SCAN+rVV10, from the harmonic vibrations at Γ and the Born charges, with the response to a field in r²SCAN", "program": "dft", "known_error": "In our tests of r²SCAN on 200 measured infrared and Raman lines of 41 crystals, half of the frequencies were within 1.6% and nine in ten within 7%, soft ones worst, but no intensity was compared with a measurement."}, "notes": ["By symmetry, the optical modes are 7A + 7E, seen in Raman spectra alone; and 20T, seen in both Raman and infrared spectra.", "Only a few kinds of bond are examined in naming a mode's motion, so it may also stretch others.", "The lines are at their harmonic, transverse frequencies. Stability away from Γ wasn't calculated. Intensities are areas, averaged over directions and for a mole of the formula as it's written. A relative one has the largest as 100, and is null where symmetry forbids the line. Only the main shares of the kinetic energy are given.", "The values leave out spin–orbit coupling.", "The remaining notes are on the crystal's structure and ground state.", "The gap in r²SCAN+rVV10 is typically 20 to 30% too narrow, by our tests."], "structure": {"cell": {"a": 9.769}, "sites": [["Rb", "4a", 0.0601, 0.0601, 0.0601], ["Rb", "4a", 0.5656, 0.5656, 0.5656], ["Rb", "4a", 0.8216, 0.8216, 0.8216], ["Sb", "4a", 0.2789, 0.2789, 0.2789], ["S", "12b", 0.0406, 0.2553, 0.3483]], "relaxed_in": "r²SCAN+rVV10", "starting_structure": "a calculated one from the Materials Project"}, "values": {"infrared_active_lines": 20, "strongest_line_cm-1": 304, "its_intensity_km_per_mol": 634, "total_intensity_km_per_mol": 1211, "highest_polar_longitudinal_frequency_cm-1": 343, "lines": [{"frequency_cm-1": 37, "symmetry": "E", "relative_intensity": null, "raman_active": true, "kinetic_energy": "Sb 43%, Rb 37%, S 20%"}, {"frequency_cm-1": 41, "symmetry": "A", "relative_intensity": null, "raman_active": true, "kinetic_energy": "Rb 70%, S 17%"}, {"frequency_cm-1": 43, "symmetry": "T", "relative_intensity": 2, "raman_active": true, "kinetic_energy": "Rb 80%"}, {"frequency_cm-1": 46, "symmetry": "T", "relative_intensity": 1, "raman_active": true, "kinetic_energy": "Sb 42%, Rb 36%, S 22%"}, {"frequency_cm-1": 51, "symmetry": "E", "relative_intensity": null, "raman_active": true, "kinetic_energy": "Rb 93%"}, {"frequency_cm-1": 51, "symmetry": "T", "relative_intensity": 0, "raman_active": true, "kinetic_energy": "Sb 45%, Rb 37%, S 18%"}, {"frequency_cm-1": 53, "symmetry": "T", "relative_intensity": 0, "raman_active": true, "kinetic_energy": "Rb 85%"}, {"frequency_cm-1": 56, "symmetry": "A", "relative_intensity": null, "raman_active": true, "kinetic_energy": "Rb 92%"}, {"frequency_cm-1": 56, "symmetry": "A", "relative_intensity": null, "raman_active": true, "kinetic_energy": "Rb 49%, Sb 29%, S 22%"}, {"frequency_cm-1": 59, "symmetry": "T", "relative_intensity": 6, "raman_active": true, "kinetic_energy": "Rb 93%"}, {"frequency_cm-1": 60, "symmetry": "E", "relative_intensity": null, "raman_active": true, "kinetic_energy": "Rb 65%, Sb 20%"}, {"frequency_cm-1": 64, "symmetry": "T", "relative_intensity": 0, "raman_active": true, "kinetic_energy": "Rb 55%, Sb 27%, S 18%"}, {"frequency_cm-1": 71, "symmetry": "T", "relative_intensity": 4, "raman_active": true, "kinetic_energy": "Rb 78%"}, {"frequency_cm-1": 78, "symmetry": "T", "relative_intensity": 0, "raman_active": true, "kinetic_energy": "Rb 92%"}, {"frequency_cm-1": 85, "symmetry": "T", "relative_intensity": 5, "raman_active": true, "kinetic_energy": "Rb 69%, Sb 20%"}, {"frequency_cm-1": 95, "symmetry": "T", "relative_intensity": 0, "raman_active": true, "kinetic_energy": "Rb 97%"}, {"frequency_cm-1": 97, "symmetry": "E", "relative_intensity": null, "raman_active": true, "kinetic_energy": "Rb 84%"}, {"frequency_cm-1": 106, "symmetry": "A", "relative_intensity": null, "raman_active": true, "kinetic_energy": "Rb 70%, Sb 22%"}, {"frequency_cm-1": 109, "symmetry": "T", "relative_intensity": 4, "raman_active": true, "kinetic_energy": "Rb 69%, S 17%"}, {"frequency_cm-1": 128, "symmetry": "E", "relative_intensity": null, "raman_active": true, "kinetic_energy": "S 84%", "motion": "turns SbS₃ groups"}, {"frequency_cm-1": 132, "symmetry": "T", "relative_intensity": 17, "raman_active": true, "kinetic_energy": "S 84%", "motion": "turns SbS₃ groups"}, {"frequency_cm-1": 133, "symmetry": "T", "relative_intensity": 0, "raman_active": true, "kinetic_energy": "S 83%", "motion": "turns SbS₃ groups"}, {"frequency_cm-1": 142, "symmetry": "T", "relative_intensity": 0, "raman_active": true, "kinetic_energy": "S 80%", "motion": "turns SbS₃ groups"}, {"frequency_cm-1": 149, "symmetry": "A", "relative_intensity": null, "raman_active": true, "kinetic_energy": "S 79%, Rb 15%", "motion": "turns SbS₃ groups"}, {"frequency_cm-1": 190, "symmetry": "E", "relative_intensity": null, "raman_active": true, "kinetic_energy": "S 91%", "motion": "bends SbS₃ groups"}, {"frequency_cm-1": 191, "symmetry": "T", "relative_intensity": 26, "raman_active": true, "kinetic_energy": "S 89%", "motion": "bends SbS₃ groups"}, {"frequency_cm-1": 197, "symmetry": "T", "relative_intensity": 0, "raman_active": true, "kinetic_energy": "S 93%", "motion": "bends SbS₃ groups"}, {"frequency_cm-1": 199, "symmetry": "A", "relative_intensity": null, "raman_active": true, "kinetic_energy": "S 83%", "motion": "bends SbS₃ groups"}, {"frequency_cm-1": 202, "symmetry": "T", "relative_intensity": 11, "raman_active": true, "kinetic_energy": "S 86%", "motion": "bends SbS₃ groups"}, {"frequency_cm-1": 298, "symmetry": "E", "relative_intensity": null, "raman_active": true, "kinetic_energy": "S 76%, Sb 24%", "motion": "stretches Sb–S antisymmetrically"}, {"frequency_cm-1": 304, "symmetry": "T", "relative_intensity": 100, "raman_active": true, "kinetic_energy": "S 77%, Sb 23%", "motion": "stretches Sb–S antisymmetrically"}, {"frequency_cm-1": 307, "symmetry": "T", "relative_intensity": 10, "raman_active": true, "kinetic_energy": "S 76%, Sb 23%", "motion": "stretches Sb–S antisymmetrically"}, {"frequency_cm-1": 334, "symmetry": "A", "relative_intensity": null, "raman_active": true, "kinetic_energy": "S 86%", "motion": "stretches Sb–S symmetrically"}, {"frequency_cm-1": 342, "symmetry": "T", "relative_intensity": 3, "raman_active": true, "kinetic_energy": "S 86%", "motion": "stretches Sb–S symmetrically"}]}, "ground_state": {"method": "r²SCAN+rVV10", "program": "dft", "energy_above_hull_meV_per_atom": 0, "magnetic_order": "none"}, "notes_on_the_results": {"notes": ["The Born charges, as means over directions and each element's atoms, are 1.18 for Rb, 1.73 for Sb and −1.75 for S. A line's dipole needn't follow from the mean Born charges, since their principal values run from 0.74 to 1.40 for Rb, from 0.85 to 2.17 for Sb and from −2.73 to −1.26 for S. A flat surface's strongest phonon polariton, at which the permittivity is −1, lies at 324 cm⁻¹."]}, "run_times": {"this_property": ["r²SCAN+rVV10 finite-difference Γ-point phonons with their ground state (28 atoms, 3×3×3 k-mesh): 2.6 min on 16 vCPUs (AMD EPYC).", "r²SCAN DFPT permittivity and Born charges with their ground state (28 atoms, 3×3×3 k-mesh, further k-points of its own for the field's response): 28 s on 16 vCPUs (AMD EPYC).", "Together these used 49 vCPU-minutes."]}}